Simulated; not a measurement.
{"formula": "CrSnS2", "space_group": "P2_1/m", "property": "altermagnetism and spin splitting", "method": {"name": "r²SCAN+rVV10", "program": "dft", "known_error": "Its classing of a given order agreed with a second analysis for all 137 antiferromagnets in our tests, so it is as sure as the calculated order and structure."}, "notes": ["These values belong to the calculated collinear order, which may well not be the real one, and another order would have others.", "In the calculated order, spins are opposed in all of the Cr–Cr pairs at 3.34 Å and in none at 3.45 Å. The real crystal's pattern can be another.", "The values leave out spin–orbit coupling.", "The remaining notes are on the crystal's structure and ground state.", "Without a U, r²SCAN+rVV10 can turn an insulating sulfide or selenide with moments into a metal, as r²SCAN did GaV₄S₈ in our tests, though most such metals had no gap in HSE06 either.", "r²SCAN+rVV10 can give a metal moments that are too large, or that the real one lacks, and can choose the wrong order."], "caution": "The crystal's structure or ground state is in some doubt; see the notes after the results.", "values": {"is_altermagnet": false, "largest_spin_moment_within_a_sphere_μB": 2.64}, "structure": {"cell": {"a": 5.897, "b": 3.452, "c": 8.308, "beta": 103.61}, "sites": [["Cr", "2e", 0.2432, 0.25, 0.0013], ["Sn", "2e", 0.7481, 0.25, 0.4956], ["S", "2e", 0.6378, 0.25, 0.1573], ["S", "2e", 0.859, 0.25, 0.8323]], "relaxed_in": "r²SCAN+rVV10", "starting_structure": "a calculated one from the Alexandria database"}, "ground_state": {"method": "r²SCAN+rVV10", "program": "dft", "energy_above_hull_meV_per_atom": 33, "magnetic_order": "antiferromagnetic"}, "notes_on_the_results": {"notes": ["It isn't an altermagnet, since a translation takes one spin's atoms to the other's, which makes the two spins' bands the same at every k-point. None of the orders that were searched is one.", "The remaining notes are on the crystal's structure and ground state.", "The crystal's relaxation began in space group P3m1 with 4 atoms in the primitive cell, and didn't keep that symmetry.", "The pattern of the opposed spins is in doubt, since the order that was lowest in rougher runs seems to lack a change of structure by which the ground state gained.", "Against the structure on which the magnetic orders were first compared, the lowest one's relaxation strains the crystal by up to 13.8% and shifts atoms by up to 0.75 Å."]}}